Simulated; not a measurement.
{"formula": "YbBO3", "space_group": "R-3c", "property": "magnetic ground state among collinear orders", "method": {"name": "r²SCAN", "program": "dft", "known_error": "On compounds of Ce, Yb and the actinides in our tests, it told rightly whether a magnet has a net moment or is an antiferromagnet in 29 of 41, and gave moments to 30 of 43 that have no magnetic order."}, "notes": ["The moments are spins alone, and a site's is that within a sphere whose radius is about 0.4 of its atom's shortest bond.", "The values with spin–orbit coupling rest on a further run, with no atom moved and the spins started along c. All the others leave it out.", "The measured crystal that matches it was made under high pressure, and may be only metastable at normal pressure.", "A real form can lie above another if it is made at high pressure or temperature. DFT can also misrank two forms, as r²SCAN puts rutile above anatase, and hcp Co above bcc.", "r²SCAN binds trivalent Yb too weakly, by about 0.6 eV for each Yb atom beyond its usual error, and divalent YbCl₂ by 0.4, in our tests against measurement. It also puts Yb's filled 4f levels too high, which narrows the gap of a compound of divalent Yb or closes it.", "Beside the open 4f shell of trivalent Ce, Eu or Yb, the gap in r²SCAN usually opens at the 4f levels, and was 4 to 8 times too narrow in our tests on five oxides."], "caution": "Some of these results are doubtful; see the notes after them.", "structure": {"cell": {"a": 4.923, "c": 16.308}, "sites": [["Yb", "6b", 0, 0, 0], ["B", "6a", 0, 0, 0.25], ["O", "18e", 0.2798, 0, 0.25]], "relaxed_in": "r²SCAN", "starting_structure": "a calculated one from the Materials Project"}, "values": {"magnetic_order": "antiferromagnetic", "kind_of_order_is_decided_in_this_method": false, "net_moment_μB_per_formula_unit": 0.0, "site_moments_μB": {"Yb": [0.93, -0.93]}, "with_spin_orbit": {"sizes_of_spin_moments_μB": {"Yb": 0.86}}, "without_it_on_the_same_k_points": {"sizes_of_spin_moments_μB": {"Yb": 0.93}}, "list_of_orders_from_another_structure_or_filling": [{"order": "spins opposed in 1/3 of the Yb–Yb pairs at 3.95 Å and 1/3 at 6.17 Å", "energy_meV_per_magnetic_atom": -207}, {"order": "spins opposed in half of the Yb–Yb pairs at 3.95 Å and 1/3 at 6.17 Å", "energy_meV_per_magnetic_atom": -207}, {"order": "the ground state's order (spins opposed in 1/3 of the Yb–Yb pairs at 3.95 Å and 2/3 at 6.17 Å)", "energy_meV_per_magnetic_atom": -206}, {"order": "spins opposed in 2/3 of the Yb–Yb pairs at 3.95 Å and 2/3 at 6.17 Å", "energy_meV_per_magnetic_atom": -204}, {"order": "parallel spins", "energy_meV_per_magnetic_atom": 0}, {"order": "spins opposed in all of the Yb–Yb pairs at 3.95 Å and none at 6.17 Å", "energy_meV_per_magnetic_atom": 39}]}, "ground_state": {"method": "r²SCAN", "program": "dft", "energy_above_hull_meV_per_atom": 35}, "notes_on_the_results": {"notes": ["By their coarse meshes of k-points, the list's energies can be several meV off.", "The crystal lies 35 meV per atom above another structure of this formula, one built by analogy with a form of ErBO₃, in space group C2/c.", "The magnetic order is undecided, since the lowest states are too close to rank with confidence. One of them has a net moment of 1.0 μB per formula unit, and the values are for another. Spins are opposed in 1/3 of the Yb–Yb pairs at 3.93 Å and in 2/3 at 4.92 Å. The spins form alternating (012) layers, 3.8 Å apart.", "This is the lowest state found from 12 collinear starts. The list's distances and energies, per Yb, are from rougher runs with fewer k-points, on the structure to which parallel spins first relaxed. With the two compared states relaxed and with the full k-points, this state lies 0.3 meV per Yb below parallel spins. The order that is lowest in the list ends 2.1 meV per Yb above this one. The gap depends on the order: in r²SCAN and on the same k-points, another state, with a net moment of 1.0 μB per formula unit, has a gap that is 0.16 eV narrower. The list leaves out further states, from +16.5 up. In the list, the states at 0 and +39 are metals.", "Parallel spins gain 211 meV per Yb on leaving the crystal's symmetry, under which the electrons share a degenerate level's orbitals equally. That comes from filling some of those orbitals rather than others, together with the distortion, and mostly from the filling if the atoms hardly move. The comparison of the orders allows for it.", "Spin–orbit coupling, which the search of orders leaves out, splits an f shell's levels by itself, so the real crystal may gain nothing by distorting.", "In its magnetic order, a distortion strains the crystal by up to 1.0% and shifts atoms by up to 0.02 Å, which is averaged out in the structure that is given.", "The list is from before parallel spins gained 211 meV per Yb, so its differences hold much of that gain, and aren't couplings of the spins."]}}